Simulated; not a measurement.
{"title": "The binding of Mn–S pairs in Cu", "host": {"structure": "face-centred cubic", "space_group": "Fm-3m (225)", "sites_in_the_supercell": 108, "its_shortest_side_Å": 10.7}, "method": "Plane-wave PAW DFT in VASP 6.6.1, at 0 K and with no zero-point energy, in one periodic supercell of the ideal crystal. The learned potential PET-MAD proposed starts, and r²SCAN relaxed them. PBEsol and RPBE are single points on those structures, scaled to each one's own volume, and might themselves prefer others. All three share r²SCAN's corrections for a denser k-mesh and for elastic images. Relaxations were at a fixed lattice, at 420 eV on a 2×2×2 shifted mesh. The pairs' began shaken, and any symmetry that they nearly ended with was then made exact. The guests' values are from final single points at 500 eV, on a 4×4×4 shifted mesh, with Gaussian smearing of 0.2 eV extrapolated to none. The denser mesh is 6×6×6 shifted, with r²SCAN's density held, so VASP warns of its stress and forces, which aren't used. The potential relaxed 16 placings of the pair, and r²SCAN 3 of those: the nearest few, and the potential's lowest. So a lower form, or a bound one further apart, can have been missed. Sites are compared without the correction for images, with a replaced atom going to the bulk. Alone, Mn was relaxed with spin. The pairs were relaxed with spin, from one set of starting moments. A run with spin began with a few cycles of PBEsol+U, which aren't meant to converge, so that its moments started full. No value has a U.", "definitions": "A binding energy is the total energy of the two lone guests' cells, less that of the pair's cell and the perfect one, so it's positive where they attract. It's corrected for each cell's elastic energy with its periodic images, by point dipoles in an anisotropic continuum, from r²SCAN's stresses and stiffness in all three methods. Each guest is on the site that r²SCAN found lowest for it alone, of those listed as tried, and may shift in a pair. Only the lowest place of each sort is given, and another, such as a second kind of void, can lie within 0.03 eV. The host lacks only the atoms that the guests replace. No further vacancy, antisite or third guest takes part, and nothing precipitates, though any of those may lie far lower. Spins are collinear, with no spin–orbit coupling. A relaxation volume is that by which the free crystal would swell, and a moment is that in the atom's own sphere. A guest's neighbours are the host's atoms up to 0.35 Å beyond its nearest. A lone guest's offset of under 0.1 Å from its site may only be left from a shaken start.", "lab_check": "Pairs of two substitutional guests narrowly missed one of our marks against measurements. For five first-neighbour pairs of In in Cu and Ag, measured by perturbed angular correlation (tabulated by Baumvol et al., Phys. Rev. B 22, 5115), r²SCAN's mean error is 0.032 eV, or 29% of their mean binding, where the mark was 30%. But its mean error in their differences is 78% of the mean difference, where the mark was 70%. The sign is right in those five, and in five of six others of In in Ag (measured by Sternik and Królas). The sixth, In–Mn, attracts in the lab, while r²SCAN finds next to no binding. No other host, and no non-metal guest, was checked.", "known_errors": "The cell's size is probably the largest error. Going from 108 to 256 atoms moved r²SCAN's binding energy of the closest pair by 0.004 eV (2%) for Al–Al in Cu and 0.005 (10%) for Cu–Cu in Al, but by 0.08 (48%) for Ti–O in Al, whose greatest fell by 0.06 (60%). So one of under about 0.1 eV may be the cell's, even where the methods agree. Relaxing at the coarser settings can leave 0.02 eV, which is 20% of a weak binding of 0.1 eV. In five cases, denser meshes moved r²SCAN's by up to 0.024 eV (at most 14% of a case's largest), and the other two methods', with the shared correction, by up to 0.04 (at most 42%). In two, a higher cutoff with harder datasets moved them by up to 0.008 eV (5%). Those tests moved a lone guest's relaxation volume by up to 1.3 Å³ (20%). A harder search with the same potential, from another seed, found no lower pair in 6 of 6 cases. All these tests were in Al or Cu, but for one of the self-consistent mesh in Mo. Halving the smearing moves a binding energy by 0.005 eV on average (5% of a weak one), and by up to 0.025. No second code has repeated these values.", "host's_volume_per_atom_Å³": {"r²SCAN": 11.39, "PBEsol": 11.31, "RPBE": 12.41}, "lone_guests_in_r²SCAN": {"Mn": {"site": "in place of Cu", "neighbours_Å": "12 Cu at 2.56", "off_its_site_Å": 0.0, "Bader_charge": 0.72, "moment_μB": 3.93, "relaxation_volume_Å³": 3.6, "principal_elastic_dipoles_eV": [3.7, 3.7, 3.7]}, "S": {"site": "in place of Cu", "other_sites_tried_eV_above_it": {"between the sites": 2.01}, "neighbours_Å": "2 Cu at 2.53, 1 Cu at 2.54, 2 Cu at 2.55, 2 Cu at 2.56, 2 Cu at 2.58, 1 Cu at 2.59, 2 Cu at 2.60", "off_its_site_Å": 0.05, "Bader_charge": -0.75, "relaxation_volume_Å³": 4.1, "principal_elastic_dipoles_eV": [4.2, 4.2, 4.2]}}, "pairs": [{"distance_Å": 2.5, "binding_energy_eV": {"r²SCAN": 0.107, "PBEsol": 0.115, "RPBE": 0.114}, "of_which_the_corrections_eV": {"for_images": 0.007, "to_the_densest_mesh": -0.003}, "r²SCAN": {"their_sites'_distance_Å": 2.53, "shared_neighbours": 4, "change_in_relaxation_volume_Å³": -0.1, "host's_largest_move_Å": 0.1, "Mn": {"neighbours_Å": "7 Cu at 2.57, 4 Cu at 2.59", "off_its_site_Å": 0.03, "Bader_charge": 0.76, "moment_μB": 3.91}, "S": {"neighbours_Å": "3 Cu at 2.56, 4 Cu at 2.57, 4 Cu at 2.62", "off_its_site_Å": 0.0, "Bader_charge": -0.8, "moment_μB": 0.0}}}, {"distance_Å": 3.6, "binding_energy_eV": {"r²SCAN": -0.049, "PBEsol": -0.041, "RPBE": -0.026}, "of_which_the_corrections_eV": {"for_images": 0.005, "to_the_densest_mesh": 0.002}, "r²SCAN": {"their_sites'_distance_Å": 3.57, "shared_neighbours": 4, "change_in_relaxation_volume_Å³": 0.0, "host's_largest_move_Å": 0.05, "Mn": {"neighbours_Å": "4 Cu at 2.55, 4 Cu at 2.56, 4 Cu at 2.58", "off_its_site_Å": 0.03, "Bader_charge": 0.71, "moment_μB": 3.94}, "S": {"neighbours_Å": "8 Cu at 2.56, 4 Cu at 2.57", "off_its_site_Å": 0.0, "Bader_charge": -0.75, "moment_μB": 0.01}}}, {"distance_Å": 4.43, "binding_energy_eV": {"r²SCAN": 0.007, "PBEsol": 0.026, "RPBE": 0.024}, "of_which_the_corrections_eV": {"for_images": 0.006, "to_the_densest_mesh": -0.002}, "r²SCAN": {"their_sites'_distance_Å": 4.37, "shared_neighbours": 2, "change_in_relaxation_volume_Å³": -0.2, "host's_largest_move_Å": 0.05, "Mn": {"neighbours_Å": "5 Cu at 2.55, 6 Cu at 2.56, 1 Cu at 2.57", "off_its_site_Å": 0.01, "Bader_charge": 0.72, "moment_μB": 3.92}, "S": {"neighbours_Å": "2 Cu at 2.53, 1 Cu at 2.54, 2 Cu at 2.55, 2 Cu at 2.57, 2 Cu at 2.58, 3 Cu at 2.59", "off_its_site_Å": 0.04, "Bader_charge": -0.75, "moment_μB": 0.0}}}], "greatest_binding_energy_of_these_eV": {"r²SCAN": 0.107, "PBEsol": 0.115, "RPBE": 0.114}, "the_methods'_agreement": {"the_closest_form": "attracts in r²SCAN, PBEsol and RPBE", "each_method's_lowest_form": "attracts in r²SCAN, PBEsol and RPBE", "methods_that_prefer_another_form_than_r²SCAN's_by_over_0.02_eV": "none"}, "pairing_constant": {"about": "The number of pairs over the product of the lone guests' numbers, all three counted per host atom, in a dilute solution at equilibrium. It's summed over the listed forms that bind, each by its number of orientations, and has no vibrational or magnetic entropy, so it's good only to an order of magnitude at best. It's less sure where a lone guest rattles on its site, as F does in Cu, whose 24 orientations could as well count as one. The guests may not move fast enough to reach it.", "log10_at_100_°C": {"r²SCAN": 2.6, "PBEsol": 2.7, "RPBE": 2.7}, "log10_at_400_°C": {"r²SCAN": 2.0, "PBEsol": 2.1, "RPBE": 2.1}}, "atoms_near_r²SCAN's_lowest_pair_Å": "Mn 0.00 0.00 0.00; S 1.77 -1.77 0.00; Cu 3.56 0.05 0.00; Cu -0.05 -3.56 0.00; Cu 3.58 -3.58 0.00; Cu 1.76 -3.58 1.82; Cu 1.76 -3.58 -1.82; Cu 3.58 -1.76 1.82; Cu 3.58 -1.76 -1.82; Cu -1.82 1.82 0.00; Cu -1.82 0.02 1.81; Cu -0.02 1.82 1.81; Cu -1.82 0.02 -1.81; Cu -0.02 1.82 -1.81; Cu 1.79 1.85 0.00; Cu -1.85 -1.79 0.00; Cu 1.79 0.07 1.87; Cu 1.79 0.07 -1.87; Cu -0.07 -1.79 1.87; Cu -0.07 -1.79 -1.87", "run_times": ["a reference's energy against its size, by r²SCAN in VASP (1 atoms): 138 s on 32 vCPUs (AMD EPYC).", "a reference's energy against its size, by PBEsol in VASP (1 atoms): 50 s on 32 vCPUs (AMD EPYC).", "a reference's energy against its size, by RPBE in VASP (1 atoms): 55 s on 32 vCPUs (AMD EPYC).", "a relaxation by r²SCAN at the quick settings, in VASP, 10 runs (108 to 109 atoms): 539 to 6,499 s each on 32 vCPUs (AMD EPYC, Intel Xeon).", "the strained host, for its stiffness, by r²SCAN in VASP, 6 runs (1 atoms): 391 to 592 s each on 32 vCPUs (AMD EPYC).", "tests of the perfect cell for a distortion and a moment, by r²SCAN in VASP (108 atoms): 4,659 s on 32 vCPUs (AMD EPYC).", "a single point by r²SCAN at the final settings, and on a denser mesh with its density held, in VASP, 9 runs (108 to 109 atoms): 1,331 to 21,070 s each on 32 vCPUs (AMD EPYC).", "a search with the learned potential PET-MAD, 5 runs: 42 to 152 s each on 8 vCPUs (AMD EPYC, Intel Xeon).", "a single point by PBEsol at the final settings, in VASP, 6 runs (108 atoms): 366 to 7,023 s each on 32 vCPUs (AMD EPYC, Intel Xeon).", "a single point by RPBE at the final settings, in VASP, 6 runs (108 atoms): 449 to 10,735 s each on 32 vCPUs (AMD EPYC, Intel Xeon)."]}